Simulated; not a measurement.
{"formula": "Ca2PdGe", "space_group": "P2_1/m", "property": "relaxed structure and formation energy", "method": {"name": "r²SCAN", "program": "dft", "known_error": "On alloys and other crystals with few anions or none in our tests, it missed measured formation enthalpies by 0.05 eV per atom and volumes by 1.5% on average. Its competing phases and elements may have used any of our builds. Put on one zero, their energies agreed within 0.13 meV per atom in nine of ten, but about one magnetic run in fifty ended in another state."}, "notes": ["A learned potential took the relaxation's first steps, and DFT finished it. No distortion of lower symmetry was looked for, except any that an order of spins or orbitals brings, so the crystal may be unstable against one.", "The hull is built from a list of measured and predicted phases of these elements, in the same method. Most of those were relaxed by a learned potential and then loosely by DFT, which in a few left the potential's cell as it was.", "In our tests the cohesive energies of 22 transition metals missed by 0.4 eV per atom on average, and a compound carries its elements' errors in proportion.", "The states at the Fermi level are averaged over about 0.1 eV.", "A label such as Ca1 counts that element's sites, in the structure's order.", "The formation energy is relative to fcc Ca, fcc Pd (ferromagnetic in r²SCAN, unlike the real metal; the moments lower that metal by about 10 meV per Pd atom) and diamond Ge.", "Our list of phases has no other structure of this formula, so none was compared."], "structure": {"cell": {"a": 5.44, "b": 4.56, "c": 8.237, "beta": 102.69}, "sites": [["Ca", "2e", 0.2136, 0.25, 0.4348], ["Ca", "2e", 0.716, 0.25, 0.9213], ["Pd", "2e", 0.1731, 0.25, 0.7779], ["Ge", "2e", 0.6681, 0.25, 0.2745]], "relaxed_in": "r²SCAN", "before_relaxation": {"source": "a calculated one from the Alexandria database", "space_group": "P2_1/m", "cell": {"a": 5.588, "b": 4.46, "c": 8.362, "beta": 104.6}, "sites": [["Ca", "2e", 0.2113, 0.25, 0.4314], ["Ca", "2e", 0.715, 0.25, 0.9262], ["Pd", "2e", 0.1648, 0.25, 0.7793], ["Ge", "2e", 0.6582, 0.25, 0.2783]]}}, "values": {"formation_energy_eV_per_atom": -0.73, "energy_above_hull_meV_per_atom": 54, "cohesive_energy_eV_per_atom": 3.77, "band_gap_eV": 0.0, "states_at_fermi_level_per_eV_per_atom": 0.25, "unenhanced_sommerfeld_coefficient_mJ_per_K2_per_mol_of_atoms": 0.59, "density_g_per_cm3": 4.32, "volume_Å3_per_atom": 24.92, "magnetic_order": "none", "dimensions_of_bonding": 3, "is_polar": false, "nearest_neighbours_Å": {"Pd–Ge": 2.51, "Ca–Pd": 2.88}, "neighbours": {"Ca1": "3 Pd (1 at 2.88 and 2 at 3.33 Å), 4 Ge (1 at 2.97, 1 at 3.05 and 2 at 3.27 Å) and 6 Ca (2 at 3.58, 2 at 3.80 and 2 at 3.82 Å)", "Ca2": "4 Pd (1 at 2.93, 1 at 2.98 and 2 at 3.32 Å), 3 Ge (1 at 2.98 and 2 at 3.27 Å) and 6 Ca (2 at 3.71, 2 at 3.80 and 2 at 3.83 Å)", "Pd": "2 Ge at 2.51 Å (131° apart) and 7 Ca at 2.88 to 3.33 Å", "Ge": "2 Pd at 2.51 Å (131° apart) and 7 Ca at 2.97 to 3.27 Å"}, "lowest_mixture_of_other_formulas": [{"formula": "Ca3Pd2Ge2", "space_group": "Pbcm", "share_of_atoms": 0.467, "formation_energy_eV_per_atom": -0.836, "structure_is_from": "Alexandria"}, {"formula": "Ca10Pd7Ge3", "space_group": "P6_3/mcm", "share_of_atoms": 0.333, "formation_energy_eV_per_atom": -0.747, "structure_is_by_analogy": true}, {"formula": "Ca2Ge", "space_group": "Pnma", "share_of_atoms": 0.2, "formation_energy_eV_per_atom": -0.723, "structure_is_from": "the Materials Project"}], "energy_above_that_mixture_meV_per_atom": 54}, "notes_on_the_results": {"notes": ["No moments survive from a start with parallel spins.", "It has no gap, as the valence and conduction bands overlap, by at least 0.48 eV."]}, "run_times": {"relaxation_and_ground_state": ["The learned potential PET-MAD, first guess at the structure, which DFT may not use (8 atoms): 10 s on 4 vCPUs (Intel Xeon).", "r²SCAN single point, 3 runs (8 atoms): from 11 s (168 k-points, light settings) to 22 s (168 k-points, spin-polarised, light settings) on 4 vCPUs (AMD EPYC), summing to 45 s.", "r²SCAN single point (8 atoms, 432 k-points): 11 s on 16 vCPUs (AMD EPYC).", "r²SCAN relaxation (8 atoms, 210 k-points, 7 steps): 16 s on 16 vCPUs (AMD EPYC).", "r²SCAN single point with band energies, 2 runs (8 atoms, 240 k-points): 16 s (bands at 333 k-points) and 23 s (bands at 1,064 k-points) on 16 vCPUs (AMD EPYC).", "r²SCAN single point with band energies (8 atoms, 240 k-points, bands at 20 k-points): 14 s on 4 vCPUs (AMD EPYC).", "Together these used 22 vCPU-minutes."]}}